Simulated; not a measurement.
{"formula": "Pu2Pt2Sn", "space_group": "P4/mbm", "property": "altermagnetism and spin splitting", "method": {"name": "r²SCAN", "program": "dft", "known_error": "Its classing of a given order agreed with a second analysis for all 137 antiferromagnets in our tests, so it is as sure as the calculated order and structure."}, "notes": ["These values belong to the calculated collinear order, which may well not be the real one, and another order would have others.", "The values leave out spin–orbit coupling.", "The remaining notes are on the crystal's structure and ground state.", "A partly filled 5f shell has several states in r²SCAN, and a calculation can end in one that is up to 0.1 eV per atom above the lowest, with another gap and another ranking of the magnetic orders. In our tests, r²SCAN's volumes for metals with moments on plutonium ran from 6% too small to 10% too large.", "The moments on plutonium are the spins alone, without the orbital moment, which opposes the spin and is usually as large or larger. The real moments on plutonium, and their order, may be quite different, and in many such metals they vanish. With five 5f electrons plutonium's real moment is about 1 μB at most, and with six it is zero, so a larger spin here doesn't mean a larger real moment.", "DFT can miss strong correlation in the 5f bands of plutonium, so the real states at the Fermi level may be quite different.", "r²SCAN can give a metal moments that are too large, or that the real one lacks, and can choose the wrong order."], "caution": "The crystal's structure or ground state is in some doubt; see the notes after the results.", "values": {"is_altermagnet": false, "largest_spin_moment_within_a_sphere_μB": 4.74, "best_other_order_less_best_altermagnet_meV_per_magnetic_atom": -36}, "structure": {"cell": {"a": 7.754, "c": 3.776}, "sites": [["Pu", "4g", 0.1757, 0.6757, 0], ["Pt", "4h", 0.3713, 0.8713, 0.5], ["Sn", "2b", 0, 0, 0.5]], "relaxed_in": "r²SCAN", "starting_structure": "a calculated one from the Materials Project"}, "ground_state": {"method": "r²SCAN", "program": "dft", "energy_above_hull_meV_per_atom": 12, "magnetic_order": "antiferromagnetic"}, "notes_on_the_results": {"notes": ["In the calculated order, spins are opposed in all of the Pu–Pu pairs at 3.78 Å and in all at 3.85 Å. The real crystal's pattern can be another.", "It isn't an altermagnet, since a translation takes one spin's atoms to the other's, which makes the two spins' bands the same at every k-point. Of the orders that were searched, the best altermagnet lies 36 meV per Pu higher. That compares the best order of each sort on the structure and k-points of the search's rougher runs, and so leaves out what each gains by relaxing.", "The remaining notes are on the crystal's structure and ground state.", "Spin–orbit coupling takes the ground state's density of states at the Fermi level from 1.18 to 1.42 per eV per atom. So large a change may come from a sharp peak, and is then unreliable."]}}